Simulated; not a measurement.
{"formula": "C12H8MnN6O5", "space_group": "P-1", "property": "refractive index and optical absorption", "method": {"name": "r²SCAN+rVV10 by independent particles, moved to HSE06's gap, without excitons, local fields, phonons or spin–orbit coupling", "program": "dft", "known_error": "We have no test on magnets, and in our tests on 54 other crystals with direct gaps over 1.2 eV, it missed the refractive index measured below the gap by 3% on average."}, "notes": ["In a magnet one shift for all transitions is crude, and those within an ion's own shell, which colour many such crystals, are missing.", "The onsets share the error of HSE06's gap. In our tests on eight chalcogenides of divalent manganese, HSE06 missed the measured gap by 0.3 eV on average, and was about 1 eV too narrow in the one oxide.", "Coordinates of k are in the reciprocal axes of the conventional cell.", "The remaining notes are on the crystal's structure and ground state.", "Without a U, the gap in r²SCAN+rVV10 of a compound with moments on an open d shell can be several times too narrow.", "r²SCAN+rVV10 can choose the wrong magnetic order, or give one to a crystal that really has none."], "structure": {"cell": {"a": 8.728, "b": 9.268, "c": 9.59, "alpha": 108.76, "beta": 109.89, "gamma": 105.22}, "sites": [["Mn", "2i", 0.1215, 0.2981, 0.4875], ["C", "2i", 0.0669, 0.6093, 0.1694], ["C", "2i", 0.1167, 0.4831, 0.9341], ["C", "2i", 0.1306, 0.7067, 0.3525], ["C", "2i", 0.1437, 0.2628, 0.1578], ["C", "2i", 0.182, 0.5913, 0.0999], ["C", "2i", 0.2367, 0.671, 0.7198], ["C", "2i", 0.3205, 0.9466, 0.9438], ["C", "2i", 0.3775, 0.254, 0.3127], ["C", "2i", 0.3789, 0.8414, 0.8574], ["C", "2i", 0.3798, 0.1163, 0.6385], ["C", "2i", 0.4352, 0.1002, 0.0819], ["C", "2i", 0.4901, 0.6193, 0.2465], ["O", "2i", 0.0023, 0.9835, 0.6838], ["O", "2i", 0.0218, 0.7627, 0.3886], ["O", "2i", 0.0766, 0.6534, 0.6683], ["O", "2i", 0.2745, 0.7239, 0.4536], ["O", "2i", 0.286, 0.5554, 0.6765], ["N", "2i", 0.1973, 0.1902, 0.0532], ["N", "2i", 0.2492, 0.3035, 0.3187], ["N", "2i", 0.3492, 0.1871, 0.1547], ["N", "2i", 0.3493, 0.2556, 0.6492], ["N", "2i", 0.3705, 0.6815, 0.1991], ["N", "2i", 0.4516, 0.8516, 0.2725], ["H", "2i", -0.0053, 0.0712, 0.6488], ["H", "2i", 0.0274, 0.2892, 0.1194], ["H", "2i", 0.0673, 0.0456, 0.8047], ["H", "2i", 0.208, 0.4719, 0.8821], ["H", "2i", 0.1785, 0.9034, 0.9035], ["H", "2i", 0.276, -0.0096, 0.568], ["H", "2i", 0.4588, 0.4879, 0.2061], ["H", "2i", 0.4895, 0.2633, 0.4147]], "relaxed_in": "r²SCAN+rVV10", "starting_structure": "a measured one from the Crystallography Open Database"}, "values": {"refractive_index_at_long_wavelengths": 1.78, "electronic_permittivity": 3.16, "refractive_index_at_589_nm": 1.82, "refractive_index_at_589_nm_by_polarisation": {"at 34° from b": 1.61, "at 51° from c": 1.9, "at 12° from a": 1.95}, "birefringence_at_long_wavelengths": 0.305, "birefringence_at_589_nm": 0.339, "abbe_number": 20, "onset_of_direct_absorption_at_1_per_μm_eV": 3.2, "onset_above_band_gap_eV": 0.01, "onset_of_direct_absorption_at_10_per_μm_eV": 3.42, "direct_absorption_at_589_nm_per_μm": 0, "efficiency_of_an_ideal_solar_cell_0.5_μm_thick_by_direct_absorption_percent": 2.3}, "ground_state": {"method": "r²SCAN+rVV10", "program": "dft", "energy_above_hull_meV_per_atom": 229, "magnetic_order": "antiferromagnetic"}, "notes_on_the_results": {"notes": ["Every transition is moved up by 1.54 eV, which makes the least direct gap 3.19 eV, as in HSE06. That is also its band gap, to within 0.02 eV.", "The transition across r²SCAN+rVV10's least direct gap, at the zone-boundary point k = (0.5, 0.5, −0.5), is weak: its Kane energy 2|p|²/m is 0.04 eV, as a mean over polarisations. The first transition at that point whose mean Kane energy is 1 eV or more lies 2.53 eV higher.", "Some polarisation reaches 1 per μm at 3.19 eV, and at 3.41 eV all of them do, a spread of 0.22 eV. The first polarisation lies nearly perpendicular to the ab plane and the last at 17° from b, 70° apart.", "Up to 10 eV, the mean ε₂, smoothed by 0.1 eV, has 5 peaks, of which the lowest in energy and the most prominent are 0.96 at 3.4 eV, 1.9 at 5.1 eV, 3.2 at 5.9 eV and 2.7 at 8.5 eV.", "Sunlight (AM1.5G) offers 1.1 mA/cm² above the band gap of 3.18 eV, of which a film 500 nm thick on a mirror, with no reflection at its front, absorbs 0.9. With only the radiative loss of a perfect absorber with that gap, a film's efficiency would be 2.3%."]}, "run_times": {"this_property": ["HSE06 single point with band energies (64 atoms, 18 k-points, bands at 6 k-points, spin-polarised): 2.2 min on 32 vCPUs (AMD EPYC).", "r²SCAN+rVV10 single point with independent-particle optics (64 atoms, 80 k-points, 294 bands, k·p interpolation between the k-points, spin-polarised): 7.2 min on 16 vCPUs (AMD EPYC).", "r²SCAN+rVV10 single point with independent-particle optics (64 atoms, 80 k-points, 1 k-point for the optics, 93 empty bands, spin-polarised): 5.2 min on 16 vCPUs (AMD EPYC).", "Together these used 4.5 vCPU-hours."]}}